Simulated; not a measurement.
{"formula": "Mg4CdSe5", "space_group": "P3m1", "property": "Seebeck coefficient against doping and temperature", "of": {"carriers": "electrons"}, "method": {"name": "Boltzmann equation at a constant relaxation time, on HSE06's bands with spin–orbit coupling, as our own script fitted them to its levels and r²SCAN's", "program": "The DFT code and BoltzTraP2 26.3.1", "known_error": "In our only tests with gaps over 1 eV in r²SCAN, on three oxides and TiCoSb, whose gaps reach 2.2 eV, it fell short of all 14 measured coefficients, typically by a third."}, "notes": ["BoltzTraP2 interpolated the bands from 47 k-points that symmetry leaves distinct, and misses further points near the edges by about 1 meV.", "Each mass is that of one parabolic band with as many electrons and the same conductivity or Seebeck coefficient.", "While one sign of carrier conducts, the coefficient depends on how the relaxation time changes with energy, and not on its length. The second set of values has scattering in proportion to the density of states, which in doped crystals missed measurements by more, nearly always falling short, and sometimes had the wrong sign.", "The highest power factor is sought among the dopings of 10¹⁷ to 10²¹ per cm³ that give the coefficient the carriers' own sign, and leave the Fermi level within 0.5 eV of the gap.", "Doping only moves the Fermi level in the static crystal's bands, which is crude at 10²¹ per cm³. Phonon drag and polarons are left out, and whether the crystal can be so doped or so heated isn't calculated.", "The remaining notes are on the crystal's structure and ground state.", "The gap in r²SCAN+rVV10 is typically 20 to 30% too narrow, by our tests."], "caution": "Some of these results are doubtful; see the notes after them.", "structure": {"cell": {"a": 4.232, "c": 34.205}, "sites": [["Mg", "1a", 0, 0, 0], ["Mg", "1a", 0, 0, 0.1974], ["Mg", "1a", 0, 0, 0.395], ["Mg", "1a", 0, 0, 0.5926], ["Mg", "1a", 0, 0, 0.7964], ["Mg", "1b", "1/3", "2/3", 0.0986], ["Mg", "1b", "1/3", "2/3", 0.2962], ["Mg", "1b", "1/3", "2/3", 0.4938], ["Cd", "1b", "1/3", "2/3", 0.6932], ["Cd", "1b", "1/3", "2/3", 0.8968], ["Se", "1a", 0, 0, 0.1222], ["Se", "1a", 0, 0, 0.3198], ["Se", "1a", 0, 0, 0.5174], ["Se", "1a", 0, 0, 0.7212], ["Se", "1a", 0, 0, 0.9248], ["Se", "1b", "1/3", "2/3", 0.0234], ["Se", "1b", "1/3", "2/3", 0.221], ["Se", "1b", "1/3", "2/3", 0.4186], ["Se", "1b", "1/3", "2/3", 0.6158], ["Se", "1b", "1/3", "2/3", 0.8194]], "relaxed_in": "r²SCAN+rVV10", "starting_structure": "a calculated one from the Alexandria database"}, "values": {"net_doping_per_cm3": [1e+18, 1e+19, 1e+20, 1e+21], "seebeck_coefficient_microvolt_per_K": {"300 K": [-311, -126, -17, null], "600 K": [-380, -185, -39, null], "900 K": [-419, -222, -63, null]}, "seebeck_coefficient_with_scattering_by_density_of_states_microvolt_per_K": {"300 K": [-279, -113, -10, null], "600 K": [-361, -172, -17, null], "900 K": [-401, -206, -29, null]}, "seebeck_coefficient_by_axis_microvolt_per_K": {"a": {"300 K": [-317, -129, -17, null], "600 K": [-383, -188, -37, null], "900 K": [-421, -224, -60, null]}, "c": {"300 K": [-242, -51, -16, null], "600 K": [-300, -103, -187, null], "900 K": [-347, -156, -231, null]}}, "conductivity_over_relaxation_time_1e18_per_ohm_m_s": {"300 K": [0.1, 0.98, 7.3, null], "600 K": [0.095, 0.92, 7.2, null], "900 K": [0.09, 0.88, 7.1, null]}, "conductivity_over_relaxation_time_by_axis_1e18_per_ohm_m_s": {"a": {"300 K": [0.14, 1.4, 11, null], "600 K": [0.14, 1.3, 11, null], "900 K": [0.13, 1.3, 11, null]}, "c": {"300 K": [0.023, 0.13, 0.1, null], "600 K": [0.012, 0.086, 0.21, null], "900 K": [0.0081, 0.064, 0.4, null]}}, "fermi_level_above_the_conduction_band_bottom_eV": {"300 K": [-0.03, 0.05, 0.39, null], "600 K": [-0.11, 0.03, 0.38, null], "900 K": [-0.21, -0.01, 0.37, null]}, "conductivity_mass_in_electron_masses": {"300 K": [0.27, 0.29, 0.39, null], "600 K": [0.3, 0.31, 0.39, null], "900 K": [0.31, 0.32, 0.39, null]}, "seebeck_mass_in_electron_masses": {"300 K": [0.24, 0.22, 0.12, null], "600 K": [0.21, 0.2, 0.14, null], "900 K": [0.19, 0.18, 0.15, null]}, "highest_power_factor_over_relaxation_time_1e10_W_per_m_K2_s": {"300 K": 1.6, "600 K": 3.2, "900 K": 4.7}, "doping_at_that_power_factor_per_cm3": {"300 K": 6e+18, "600 K": 1e+19, "900 K": 2e+19}, "seebeck_coefficient_at_that_power_factor_microvolt_per_K": {"300 K": -160, "600 K": -169, "900 K": -168}, "gap_of_these_bands_eV": 2.49}, "ground_state": {"method": "r²SCAN+rVV10", "program": "dft", "energy_above_hull_meV_per_atom": 17, "magnetic_order": "none"}, "notes_on_the_results": {"notes": ["The bands are r²SCAN's, corrected by a fit to HSE06's own levels at 34 k-points. Near the edges the fit misses a point that is left out of it by about 1 meV, on average.", "The bands have a gap of 2.49 eV, against a gap of 2.10 eV in r²SCAN with spin–orbit coupling.", "Within 0.3 eV of their bottom, the conduction bands have minima at Γ (one valley).", "A null Seebeck coefficient at one doping is where the Fermi level would lie over 0.5 eV beyond the gap, which wasn't calculated.", "The values without an axis are for grains of all orientations side by side. It can conduct under 5% as well along c as it does at best, so the coefficient there is of little use."]}, "run_times": {"this_property": ["r²SCAN single point (20 atoms, 36 k-points): 20 s on 4 vCPUs (AMD EPYC).", "r²SCAN single point (20 atoms, 144 k-points): 17 s on 16 vCPUs (AMD EPYC).", "r²SCAN single point with band energies (20 atoms, 36 k-points, bands at 26 k-points): 16 s on 16 vCPUs (AMD EPYC).", "r²SCAN single point with band energies (20 atoms, 36 k-points, bands at 6 k-points): 25 s on 4 vCPUs (AMD EPYC).", "r²SCAN+SOC single point with band energies, 4 runs (20 atoms, 36 k-points): from 30 s (bands at 4 k-points) to 66 s (bands at 19 k-points) on 16 vCPUs (AMD EPYC), summing to 3.2 min.", "Gaussian-process model of a hybrid's correction to the bands, 3 runs: 1 to 2 s each on 4 vCPUs (Intel Xeon), summing to 5 s.", "HSE06+SOC single point with band energies, 5 runs (20 atoms, 16 k-points, bands at 6 k-points, light settings): 7.3 to 13 min each on 16 vCPUs (AMD EPYC), summing to 52 min.", "BoltzTraP2, band interpolation and Boltzmann transport (20 atoms, 42 bands, 47 irreducible k-points): 5 s on 4 vCPUs (Intel Xeon).", "BoltzTraP2, band interpolation and search for valleys (20 atoms, 42 bands, 47 irreducible k-points): 3 s on 4 vCPUs (Intel Xeon).", "Together these used 15 vCPU-hours."]}}